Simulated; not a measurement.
{"formula": "Rh3Pt4Cu2", "space_group": "C2/m", "property": "plasma frequency and Fermi velocity", "method": {"name": "r²SCAN", "program": "The DFT code and BoltzTraP2 26.3.1", "known_error": "In our tests on 28 metals, its plasma frequencies missed the measured ones by 13% in the median and were mostly too high, most of all in the magnets Fe and FeSn, at 1.7 and 2.6 times the measured."}, "notes": ["BoltzTraP2 interpolated the bands from 3989 irreducible k-points. The sums over the Fermi surface are at 300 K, without spin–orbit coupling. The plasma frequency is Drude's, unscreened. All electrons are taken to have one mean free path λ, which isn't calculated. Correlations that make electrons heavier are left out."], "values": {"plasma_frequency_eV": 3.68, "rms_fermi_velocity_1e5_m_per_s": 2.52, "resistivity_times_mean_free_path_1e-16_ohm_m2": 10.7, "lowest_plasma_frequency_eV": 2.75, "highest_plasma_frequency_eV": 4.3, "resistivity_times_mean_free_path_along_best_axis_1e-16_ohm_m2": 8.8, "resistivity_times_mean_free_path_along_worst_axis_1e-16_ohm_m2": 16.0}, "structure": {"cell": {"a": 8.533, "b": 3.813, "c": 8.155, "beta": 108.08}, "sites": [["Rh", "2a", 0, 0, 0], ["Rh", "4i", 0.3348, 0, 0.4504], ["Pt", "4i", 0.0017, 0, 0.3302], ["Pt", "4i", 0.3343, 0, 0.111], ["Cu", "4i", 0.3305, 0, 0.7767]], "relaxed_in": "r²SCAN", "starting_structure": "a calculated one from the Alexandria database"}, "ground_state": {"method": "r²SCAN", "program": "dft", "energy_above_hull_meV_per_atom": 46, "magnetic_order": "none"}, "notes_on_the_results": {"notes": ["The plasma frequency is 4.30 eV at 16° from the normal to the ab plane, 3.81 along b and 2.75 at 16° from a, with a root mean square of 3.68. On their own k-mesh, these sums have 1.14 states per eV and atom at the Fermi level.", "The resistivity times λ is 8.80 × 10⁻¹⁶ Ω m² at 15° from the normal to the ab plane, 9.66 along b and 16.0 at 15° from a, with a harmonic mean of 10.7."]}, "run_times": {"this_property": ["r²SCAN single point with band energies, 11 runs (9 atoms, 384 k-points): from 12 s (bands at 164 k-points) to 26 s (bands at 997 k-points) on 16 vCPUs (AMD EPYC), summing to 3.7 min.", "BoltzTraP2, band interpolation and Boltzmann transport, 3 runs (9 atoms, 8 bands): from 4 s (164 irreducible k-points) to 9 s (1,214 irreducible k-points) on 4 vCPUs (AMD EPYC), summing to 17 s.", "BoltzTraP2, band interpolation and Boltzmann transport (9 atoms, 8 bands, 3,989 irreducible k-points): 49 s on 32 vCPUs (AMD EPYC).", "Together these used 86 vCPU-minutes."]}}